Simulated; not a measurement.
{"formula": "La2MgCu", "space_group": "P4/mmm", "property": "relaxed structure and formation energy", "method": {"name": "r²SCAN", "program": "dft", "known_error": "On alloys and other crystals with few anions or none in our tests, it missed measured formation enthalpies by 0.05 eV per atom and volumes by 1.5% on average. Its competing phases and elements may have used any of our builds. Put on one zero, their energies agreed within 0.13 meV per atom in nine of ten, but about one magnetic run in fifty ended in another state."}, "notes": ["A learned potential took the relaxation's first steps, and DFT finished it. No distortion of lower symmetry was looked for, except any that an order of spins or orbitals brings, so the crystal may be unstable against one.", "The hull is built from a list of measured and predicted phases of these elements, in the same method. Most of those were relaxed by a learned potential and then loosely by DFT, which in a few left the potential's cell as it was.", "In our tests the cohesive energies of 22 transition metals missed by 0.4 eV per atom on average, and a compound carries its elements' errors in proportion.", "The states at the Fermi level are averaged over about 0.1 eV.", "The formation energy is relative to double hcp La, hcp Mg and fcc Cu.", "Our list of phases has no other structure of this formula, so none was compared."], "structure": {"cell": {"a": 3.756, "c": 7.864}, "sites": [["La", "2g", 0, 0, 0.2884], ["Mg", "1c", 0.5, 0.5, 0], ["Cu", "1d", 0.5, 0.5, 0.5]], "relaxed_in": "r²SCAN", "before_relaxation": {"source": "a calculated one from the Alexandria database", "space_group": "P4/mmm", "cell": {"a": 3.774, "c": 7.757}, "sites": [["La", "2g", 0, 0, 0.2823], ["Mg", "1c", 0.5, 0.5, 0], ["Cu", "1d", 0.5, 0.5, 0.5]]}}, "values": {"formation_energy_eV_per_atom": -0.108, "energy_above_hull_meV_per_atom": 36, "cohesive_energy_eV_per_atom": 3.48, "band_gap_eV": 0.0, "states_at_fermi_level_per_eV_per_atom": 1.11, "unenhanced_sommerfeld_coefficient_mJ_per_K2_per_mol_of_atoms": 2.62, "density_g_per_cm3": 5.47, "volume_Å3_per_atom": 27.74, "magnetic_order": "none", "dimensions_of_bonding": 3, "is_polar": false, "nearest_neighbours_Å": {"La–Cu": 3.13, "La–Mg": 3.49}, "neighbours": {"La": "4 Cu at 3.13 Å, 5 La (1 at 3.33 and 4 at 3.76 Å) and 4 Mg at 3.49 Å", "Mg": "8 La at 3.49 Å", "Cu": "8 La at 3.13 Å [cube]"}, "shortest_distances_of_other_pairs_Å": {"Mg–Mg": 3.76, "Cu–Cu": 3.76, "Mg–Cu": 3.93}, "lowest_mixture_of_other_formulas": [{"formula": "La2MgCu2", "space_group": "P4/mbm", "share_of_atoms": 0.625, "formation_energy_eV_per_atom": -0.175, "structure_is_from": "the Materials Project"}, {"formula": "La4Mg", "space_group": "I4/mmm", "share_of_atoms": 0.208, "formation_energy_eV_per_atom": -0.065, "structure_is_from": "the Materials Project"}, {"formula": "LaMg", "space_group": "Pm-3m", "share_of_atoms": 0.167, "formation_energy_eV_per_atom": -0.125, "structure_is_from": "the Materials Project"}], "energy_above_that_mixture_meV_per_atom": 36}, "notes_on_the_results": {"notes": ["No lower state came from starting with parallel or opposed spins."]}, "run_times": {"relaxation_and_ground_state": ["The learned potential PET-MAD, first guess at the structure, which DFT may not use (4 atoms): 8 s on 4 vCPUs (AMD EPYC).", "r²SCAN single point, 17 runs: from 7 s (4 atoms, 294 k-points, light settings) to 28 s (8 atoms, 150 k-points, spin-polarised, light settings) on 4 vCPUs (AMD EPYC), summing to 4.4 min.", "r²SCAN relaxation (4 atoms, 384 k-points, 5 steps): 13 s on 4 vCPUs (AMD EPYC).", "r²SCAN relaxation (4 atoms, 1,960 k-points, 5 steps): 17 s on 16 vCPUs (AMD EPYC).", "r²SCAN single point with band energies (4 atoms, 384 k-points, bands at 205 k-points): 14 s on 4 vCPUs (AMD EPYC).", "Together these used 24 vCPU-minutes."]}}